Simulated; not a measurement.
{"step": "Pt(CH3C(O)CHC(CH2)O)(acac)* → Pt(acac)* + CH3C(O)CHC(CH2)O*", "abbreviations": {"acac": "acetylacetonate, C5H7O2"}, "face": "Pt(111)", "about": "Part of a network of reactions for the thermal atomic layer deposition of Pt on itself. The slab was cut from the crystal at rev-vdW-DF2's lattice (a = 3.954 Å), and is 6.8 Å thick, with its lowest 50% of atoms held. In rev-vdW-DF2's tests of this slab with Cl, CO and an adatom, a finer k-mesh than the energies' moved an energy of adsorption by up to 0.02 eV (1.5%), a wider cell (where the site was the same) by 0.03 eV (1.7%), and more held layers by 0.04 eV (2.7%), where the percentages are of those energies' mean size.", "method": "Plane-wave PAW DFT in our DFT code. rev-vdW-DF2 made the structures and vibrations, from starts that learned potentials proposed, and r²SCAN+rVV10, optB88-vdW and RPBE are single points on those structures. optB88-vdW is close kin to rev-vdW-DF2, so their agreement shows little, and RPBE has no dispersion, so it binds large fragments too weakly. A star marks what is adsorbed. Each fragment is alone in its cell on a clean face, where a film that grows is crowded and rough. Energies are electronic, with no zero-point energy unless they say so. The slab is Pt100, with its lowest 50 atoms held, in a cell of 1.69 nm² by 25 Å, with a dipole correction. Its k-mesh is 2×2 shifted for structures and 2×2 shifted for energies, which are extrapolated from a Gaussian smearing of 0.2 eV. Each energy had a search for lower electronic states. rev-vdW-DF2's also tested for a magnet, and the other methods have spin only where it found one. Wavenumbers are with the slab held still, so by the reduced mass the stretch of a bond to one of its atoms is too low, by up to about half where that atom is much the lighter. Reactants and products are each at their lowest found, and apart, from runs that aren't among those timed here. Atoms count as bonded within 1.22 times the sum of their covalent radii plus 0.1 Å, and hollows of different stacking aren't told apart.", "search": "The learned potential PET-MAD began 64 scans, and refined the lowest. Another learned potential climbed from 32 copies of the lowest tops. DFT tried 1 of the lowest paths, and a lower one may exist. Moves between sites and conformers are taken to be faster than the step. One calculator jumped between all these structures, which is the likely cause of any warning on its trajectory's energy.", "known_errors": ["Against 15 barriers of small molecules on Ru, Rh, Ir and NiAl, derived from measurements (three are those of functionals that match molecular beams, one of them RPBE), the mean absolute error was 0.41 eV (46% of the mean size) in rev-vdW-DF2, 0.50 (55%) in r²SCAN+rVV10, 0.35 (39%) in optB88-vdW and 0.16 (18%) in RPBE. On average rev-vdW-DF2 put the 7 from the gas 0.56 eV (77%) too low, the 5 splittings on the surface 0.29 eV (31%) too low and the 3 recombinations 0.28 eV (22%) too high. In rev-vdW-DF2, 29 differences between them of over 0.2 eV (0.87 on average) were 58% off, and 86% had the right sign. So rev-vdW-DF2 missed our pass mark (0.2 eV and 25%, with differences under 50% off and 85% right in sign). RPBE met it. Trends between faces are barely tested. No measured case had a halogen, a precursor or a large ligand, or was on Mo or a silicide.", "In all 26 whole reactions that were checked against tabulated enthalpies (of metal halides, carbonyls and RuO₄), all four methods put the way from the gaseous precursor to the film too far uphill, by a mean 1.6 to 1.9 eV a molecule (47% to 57% of the mean size). Their spread doesn't show this error, and how it's shared among the steps is unknown.", "A random 162 steps were searched again on PET-MAD alone, about three times as hard and from another seed. In rev-vdW-DF2 its top was over 0.1 eV lower (about 14% of a typical barrier) in 24, and that much higher in 11. Only 10 of the lower ones were converged saddles that lead to the products, and those were at most 0.5 eV lower.", "As a test of the program alone, VASP made r²SCAN+rVV10 single points on the same structures for 1099 steps of smaller fragments without spin. Its barriers differed from our DFT code's by a mean 0.004 eV (0.6% of their mean size), and by at most 0.03."], "outcome": "The top is a saddle that was converged on DFT's forces, with a negative curvature along its mode. DFT relaxations from its two sides gave the structures before and after it. Those could stop at 0.05 eV/Å, so either may be a shelf and no true minimum. It's the highest point of a path of several stages, not all of which DFT followed. The saddle's mode hardly changes the reacting Pt–O distance, so it's mainly another motion, such as a turn, a slide or an approach to the slab.", "top_above_the_reactants_eV": {"rev-vdW-DF2": 1.1, "r²SCAN+rVV10": 1.15, "optB88-vdW": 1.09, "RPBE": 0.61, "range": "0.54 eV, 55% of their mean size (0.06 eV without RPBE)"}, "reaction_energy_eV": {"rev-vdW-DF2": 0.57, "r²SCAN+rVV10": 0.66, "optB88-vdW": 0.58, "RPBE": -0.47, "range": "1.13 eV, 198% of their mean size (0.09 eV without RPBE)", "signs": "differ, but only by RPBE's"}, "rates": {"about": "By transition-state theory, at kT/h over the highest in free energy of the top and the two sides, with no tunnelling, diffusion or count of equivalent paths. Where two fragments meet, a constant is per site, and is to be multiplied by both coverages. The adsorbate's atoms vibrate harmonically on a rigid slab, with imaginary modes and those under 50 cm⁻¹ raised to that, which understates the entropy of what is loosely bound.", "°C": [200, 300, 400], "forward": {"rev-vdW-DF2_zero_point_change_to_the_top_eV": -0.09, "rev-vdW-DF2_prefactor_over_the_top_at_300_°C_per_s": "7.1e+14", "log10_rate_constant_per_s": {"rev-vdW-DF2": [4.0, 6.0, 7.4], "r²SCAN+rVV10": [3.4, 5.5, 7.0], "optB88-vdW": [4.1, 6.1, 7.5], "RPBE": [9.2, 10.3, 11.1], "range": [5.8, 4.8, 4.1], "range_without_RPBE": [0.7, 0.6, 0.5]}}, "backward": {"rev-vdW-DF2_zero_point_change_to_the_top_eV": -0.04, "rev-vdW-DF2_prefactor_over_the_top_at_300_°C_per_s": "1.1e+12", "log10_rate_constant_per_s": {"rev-vdW-DF2": [6.7, 7.7, 8.3], "r²SCAN+rVV10": [7.1, 8.0, 8.6], "optB88-vdW": [7.0, 7.9, 8.5], "RPBE": [0.9, 2.9, 4.2], "range": [6.2, 5.1, 4.4], "range_without_RPBE": [0.4, 0.3, 0.3]}}}, "in_rev-vdW-DF2": {"apart": {"Pt(CH3C(O)CHC(CH2)O)(acac)*": "Pt to 1 Pt; C to 1 Pt (×4)", "Pt(acac)*": "Pt to 3 Pt", "CH3C(O)CHC(CH2)O*": "C to 1 Pt (×2); O to 1 Pt (×2)"}, "along_the_path": {"before": {"eV_against_the_top_on_the_structures_mesh": -0.34, "parting_Pt1–O6_Å": 2.36, "bonded": "Pt to 3 Pt; C to 1 Pt (×3); O to 1 Pt"}, "top": {"eV_against_the_top_on_the_structures_mesh": 0.0, "parting_Pt1–O6_Å": 3.1, "bonded": "Pt to 3 Pt; C to 1 Pt (×3); O to 1 Pt"}, "after": {"eV_against_the_top_on_the_structures_mesh": -0.03, "parting_Pt1–O6_Å": 3.12, "bonded": "Pt to 3 Pt; C to 1 Pt (×3); O to 1 Pt (×2)"}}, "at_the_top": {"bonds_to_the_slab_Å": {"Pt1–Pt(s)": [2.52, 2.52, 2.7], "C2–Pt(s)": [2.1], "C7–Pt(s)": [2.1], "O14–Pt(s)": [2.17], "C21–Pt(s)": [2.15]}, "own_bonds_Å": {"C2–C5": 1.48, "C5–O6": 1.25, "C5–C7": 1.52, "C7–C9": 1.49, "C9–C10": 1.5, "C9–O14": 1.25, "C15–C19": 1.5, "Pt1–O20": 2.16, "C19–O20": 1.26, "C19–C21": 1.49, "C21–C23": 1.49, "C23–C24": 1.5, "Pt1–O28": 2.15, "C23–O28": 1.26}, "bader_charge_e": -0.0, "bader_charges_e": {"Pt1": 0.43, "C2": -0.07, "C5": 0.88, "O6": -1.11, "C7": -0.09, "C9": 0.88, "C10": 0.01, "O14": -1.03, "C15": 0.0, "C19": 0.85, "O20": -1.03, "C21": -0.08, "C23": 0.84, "C24": 0.0, "O28": -1.03}, "work_function_eV": {"clean": 5.94, "with_it": 4.54}, "d_band_centre_of_the_bonded_atoms_when_clean_eV": -2.17, "largest_move_of_a_slab_atom_Å": 0.46, "wavenumbers_cm-1": "88i 36 46 60 79 95 96 103 104 109 120 120 121 130 158 170 200 209 224 225 245 270 300 355 367 425 440 462 499 516 558 577 604 640 659 678 757 812 847 873 889 942 954 967 975 987 993 1005 1007 1023 1024 1121 1150 1174 1195 1283 1301 1329 1333 1339 1396 1397 1399 1401 1409 1411 1414 1494 1508 1536 1550 2912 2922 2939 2968 2973 2976 2984 2993 3012 3052 3055 3058 3061", "structure_Å": "Pt1 0.00 0.00 1.91; C2 -5.02 1.53 2.21; H3 -5.05 0.52 2.64; H4 -5.85 2.16 2.55; C5 -3.68 2.14 2.35; O6 -2.66 1.45 2.55; C7 -3.60 3.65 2.19; H8 -4.49 4.14 2.62; C9 -2.34 4.21 2.74; C10 -2.42 4.95 4.04; H11 -3.07 5.83 3.91; H12 -1.42 5.27 4.36; H13 -2.89 4.32 4.81; O14 -1.22 4.06 2.22; C15 1.63 -3.56 3.60; H16 2.30 -3.50 4.47; H17 0.70 -4.07 3.89; H18 2.14 -4.14 2.81; C19 1.34 -2.19 3.09; O20 0.18 -1.72 3.21; C21 2.46 -1.40 2.51; H22 3.41 -1.94 2.56; C23 2.57 -0.03 3.08; C24 3.89 0.42 3.60; H25 3.86 1.49 3.86; H26 4.17 -0.17 4.48; H27 4.67 0.25 2.83; O28 1.57 0.73 3.19; Pt(s) -1.11 -1.17 -0.03; Pt(s) 1.96 -1.13 0.43; Pt(s) 0.46 1.52 -0.04; Pt(s) -5.19 1.35 0.13; Pt(s) -3.78 3.82 0.10; Pt(s) -0.97 3.86 0.07"}}, "notes": ["Whatever has over nine atoms other than H is in a wider cell than the rest. Each energy is taken against its own cell's clean slab."], "run_times": ["a search for a fragment's poses with the learned potential PET-MAD (128 atoms): 1,277 s on 16 vCPUs (Intel Xeon).", "a search for a step's saddles with the learned potential PET-MAD (128 atoms): 7,314 s on 16 vCPUs (Intel Xeon).", "rev-vdW-DF2 search for a saddle and its ends in our DFT code, with the learned potential PET-MAD choosing the steps (128 atoms): 5,970 s on 16 vCPUs (Intel Xeon).", "rev-vdW-DF2 relaxation of a slab in our DFT code (100 atoms): 124 s on 16 vCPUs (Intel Xeon).", "rev-vdW-DF2 single point on a slab in our DFT code, with a search for lower electronic states, 3 runs (100 to 128 atoms): 39 to 1,166 s each on 16 vCPUs (AMD EPYC, Intel Xeon).", "r²SCAN+rVV10 single point on a slab in our DFT code, with a search for lower electronic states, 2 runs (100 to 128 atoms): 258 to 423 s each on 16 vCPUs (AMD EPYC, Intel Xeon).", "optB88-vdW single point on a slab in our DFT code, with a search for lower electronic states, 2 runs (100 to 128 atoms): 83 to 136 s each on 16 vCPUs (AMD EPYC).", "RPBE single point on a slab in our DFT code, with a search for lower electronic states, 2 runs (100 to 128 atoms): 79 to 174 s each on 16 vCPUs (AMD EPYC, Intel Xeon).", "searches for saddles and their ends with a learned potential, and not DFT (128 atoms): 31 s on one shared H100.", "rev-vdW-DF2 force constants of an adsorbate by finite differences in our DFT code, 5 runs (128 atoms): 1,585 to 4,397 s each on 16 vCPUs (AMD EPYC, Intel Xeon)."]}